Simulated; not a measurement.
{"material": "Ta₂Ni on 6H-SiC(0001)", "family": "contacts to silicon carbide", "design": {"semiconductor": "6H-SiC", "face": "(0001)", "contact": "Ta2Ni"}, "name": "Ta₂Ni on 6H-SiC(0001)", "semiconductor": "6H-SiC", "semiconductor_face": "(0001)", "contact": "Ta2Ni", "contact_structure": "relaxed from COD 1524530", "contact_space_group": "I4/mcm", "spin": "none, so any magnetic order is left out", "terminating_element": null, "segregated_element": null, "method": "Periodic cells of alternating semiconductor and contact, each with two interfaces and its own orientation of the contact, which takes the strain. The learned potential PET-MAD chose each cell's endings and arrangement. Our DFT code then relaxed all but the semiconductor's middle in r²SCAN (PAW, 480 eV). A barrier joins r²SCAN's Fermi level to the bulk's HSE06 band edges through the electrostatic potential in that middle, with spin–orbit coupling in the valence edge. It is the named face's, and the interface energy is the mean of that face's and the opposite one's. The interface energy is against the bulk semiconductor and the strained contact, whose strain energy is the learned potential's, at the chemical potentials given, which are in the middle of any range that is left free, and against the pure element for any added atoms. That with no reservoir has each cell at the potentials that favour it least, of those that the two crystals allow. A relaxation has settled once its forces are under 0.12 eV/Å and the next step promises under 0.03 eV, or once they are under 0.35 eV/Å and two steps have gained under 0.03 eV.", "check_against_measurements": {"summary": "This method failed its comparison with measurements on such contacts. Against 8 published barriers of cleanly laid or reacted contacts on bare 6H-SiC, it was 0.39 eV off (root mean square), and 0.18 eV too high on average. Seven more, on oxygen-covered 3C-SiC, were 0.71 eV too low. Over all 15, the difference between two contacts was 0.51 eV off, which is worse than the 0.41 eV of predicting none, and had the right sign in only 12 of 23 pairs that differ by 0.2 eV or more. Most compounds, and interface energies, are unchecked. The calculated gaps are 0.11 to 0.14 eV under the measured ones in Hara's thesis (Kyoto University). So these values are this method's, and aren't known to be a real contact's.", "properties": {}}, "notes": ["on this polar face the barrier is rough, as the potential's slope in the semiconductor's middle is followed in a straight line to the face", "every interface is clean and at 0 K; the search lets the outer 3 to 4 Å of each crystal mix, which for a reactive metal can take up most or all of the contact, as that may be only 11 Å thick", "the search is short and can miss the lowest arrangement, and the barriers have no image lowering or band bending", "the k-mesh is shifted to leave out the zone's centre, so states at a band's very edge aren't sampled; a negative barrier means that the Fermi level lies in the band, and its size is rough", "VASP supplied the band edges' small steps from the k-mesh to the true extrema, and the spin–orbit shift", "the search could add or remove outer atoms, so the element that meets the contact needn't be the one that usually ends this face"], "electron_barrier_eV": 0.85, "hole_barrier_eV": 2.06, "hse06_band_gap_eV": 2.91, "interface_energy_J_per_m2": 1.71, "interface_energy_with_no_reservoir_J_per_m2": 2.19, "values_are": "means over the cells", "cells_without_a_result": 0, "barrier_standard_error_eV": 0.27, "barrier_standard_error_is": "from these cells' scatter", "chemical_potentials_against_the_elements_eV": {"Si": -0.36, "C": -0.36, "Ta": -0.19, "Ni": -0.38}, "cells": [{"contact_face": "(112)", "contact_strains_percent": [6.6, 5.5], "area_angstrom2": 49.2, "formula": "C48Ni13Si53Ta24", "electron_barrier_eV": 0.58, "hole_barrier_eV": 2.33, "interface_energy_J_per_m2": 1.3, "rough_electron_barrier_at_the_opposite_face_eV": 1.51, "k_mesh": [6, 4, 1], "largest_force_eV_per_angstrom": 0.04, "relaxation_settled": true, "thickest_mixed_layer_angstrom": 0.0, "contact_atoms": 37, "contact_atoms_over_3.6_angstrom_from_the_semiconductors": 23, "structure_from_the_learned_potential": {"lattice_angstrom": [[0.0, 5.329, 0.0], [-9.23, 0.0, 0.0], [-0.483, 1.184, 33.947]], "species": ["Ta", "Ta", "Ni", "Ta", "Ni", "Ta", "Ta", "Ta", "Ta", "Ni", "Ni", "Ta", "Si", "Si", "Si", "Si", "Si", "C", "C", "C", "C", "C", "C", "Si", "Si", "Si", "Si", "Si", "Si", "C", "C", "C", "C", "C", "C", "Si", "Si", "Si", "Si", "Si", "Si", "C", "C", "C", "C", "C", "C", "Si", "Si", "Si", "Si", "Si", "Si", "C", "C", "C", "C", "C", "C", "Si", "Si", "Si", "Si", "Si", "Si", "C", "C", "C", "C", "C", "C", "Si", "Si", "Si", "Si", "Si", "Si", "C", "C", "C", "C", "C", "C", "Si", "Si", "Si", "Si", "Si", "Si", "C", "C", "C", "C", "C", "C", "Si", "Si", "Si", "Si", "Si", "Si", "C", "C", "C", "C", "C", "C", "Si", "Si", "Si", "Si", "Si", "Si", "Ni", "Ta", "Ni", "Ta", "Ta", "Ta", "Ni", "Ta", "Ni", "Ni", "Ta", "Ta", "Ta", "Ta", "Ta", "Ta", "Ni", "Ni", "Ta", "Ta", "Ta", "Ta", "Ni", "Ni", "Ta"], "cartesian_positions_angstrom": [[-7.369, 0.362, -13.971], [-4.19, 1.692, -13.323], [-5.012, 4.25, -13.35], [-1.332, 1.747, -13.248], [-0.503, 4.322, -13.274], [-7.396, 2.983, -12.634], [-2.785, 4.414, -11.912], [-5.84, 0.26, -11.501], [-8.737, 0.435, -11.463], [-5.104, 2.997, -11.195], [-0.416, 3.231, -11.062], [-2.886, 1.687, -10.405], [-7.625, 4.112, -9.821], [-6.556, 1.923, -9.755], [-4.267, 4.535, -9.728], [-1.476, 4.708, -9.69], [-0.341, 1.682, -9.507], [-3.071, 1.776, -7.998], [-7.684, 4.404, -7.894], [-6.208, 1.775, -7.88], [-4.568, 4.444, -7.874], [-1.517, 4.454, -7.828], [-0.022, 1.782, -7.716], [-4.596, 2.639, -7.326], [-6.145, 5.315, -7.292], [-3.055, 0.052, -7.248], [-1.601, 2.667, -7.227], [-9.204, 5.308, -7.199], [-7.701, 2.666, -7.18], [-6.15, 5.324, -5.379], [-7.691, 2.666, -5.313], [-3.074, 5.342, -5.35], [-4.619, 2.659, -5.39], [0.011, -0.011, -5.322], [-1.558, 2.671, -5.332], [-7.68, 4.442, -4.708], [-0.009, 1.778, -4.714], [-4.612, 4.436, -4.741], [-6.145, 1.771, -4.729], [-1.543, 4.444, -4.713], [-3.089, 1.782, -4.719], [-7.692, 4.441, -2.831], [0.0, 1.776, -2.831], [-4.615, 4.441, -2.831], [-6.153, 1.776, -2.831], [-1.538, 4.441, -2.831], [-3.077, 1.776, -2.831], [0.0, 3.553, -2.204], [-1.538, 0.888, -2.204], [-6.153, 3.553, -2.204], [-7.692, 0.888, -2.204], [-3.077, 3.553, -2.204], [-4.615, 0.888, -2.204], [0.0, 3.553, -0.317], [-1.538, 0.888, -0.317], [-6.153, 3.553, -0.317], [-7.692, 0.888, -0.317], [-3.077, 3.553, -0.317], [-4.615, 0.888, -0.317], [-6.153, 5.329, 0.314], [-7.692, 2.664, 0.314], [-3.077, 5.329, 0.314], [-4.615, 2.664, 0.314], [0.0, 0.0, 0.314], [-1.538, 2.664, 0.314], [-6.153, 5.329, 2.206], [-7.692, 2.664, 2.206], [-3.077, 5.329, 2.206], [-4.615, 2.664, 2.206], [0.0, 0.0, 2.206], [-1.538, 2.664, 2.206], [0.0, 3.553, 2.831], [-1.538, 0.888, 2.831], [-6.153, 3.553, 2.831], [-7.692, 0.888, 2.831], [-3.077, 3.553, 2.831], [-4.615, 0.888, 2.831], [0.006, 3.55, 4.724], [-1.535, 0.891, 4.724], [-6.156, 3.549, 4.726], [-7.692, 0.885, 4.732], [-3.077, 3.559, 4.719], [-4.618, 0.891, 4.727], [-7.689, 4.436, 5.354], [0.002, 1.779, 5.352], [-4.622, 4.441, 5.337], [-6.16, 1.774, 5.353], [-1.531, 4.439, 5.335], [-3.074, 1.785, 5.333], [-1.526, 4.44, 7.224], [-3.069, 1.789, 7.225], [-4.624, 4.44, 7.235], [-9.228, 1.783, 7.258], [-7.687, 4.434, 7.263], [-6.168, 1.774, 7.266], [-3.066, 5.334, 7.801], [-4.616, 2.656, 7.837], [-9.223, 5.334, 7.862], [-1.532, 2.675, 7.871], [-6.161, 5.327, 7.885], [-7.705, 2.667, 7.913], [-3.056, 0.007, 9.64], [-4.621, 2.643, 9.746], [-9.212, 0.008, 9.755], [-1.53, 2.682, 9.804], [-6.169, 5.321, 9.809], [-7.724, 2.667, 9.854], [-4.582, 4.413, 10.254], [-3.073, 1.779, 10.336], [-1.52, 4.489, 10.371], [-6.162, 1.794, 10.409], [-0.038, 1.739, 10.49], [-7.735, 4.454, 10.497], [-3.18, 0.012, 11.74], [-5.861, 5.302, 12.314], [-0.854, 0.26, 12.472], [-4.563, 2.621, 12.47], [-1.69, 2.783, 12.512], [-7.729, 2.617, 12.618], [-7.985, 5.013, 13.366], [-3.226, 0.166, 14.078], [-5.609, 4.009, 14.412], [-0.856, 4.042, 14.459], [-0.151, 1.386, 14.73], [-6.296, 1.41, 14.729], [-3.269, 2.784, 15.174], [-7.84, 4.072, 15.827], [-1.793, 0.051, 16.621], [-4.703, 0.027, 16.614], [-5.521, 2.792, 16.63], [-0.953, 2.8, 16.61], [-7.859, 1.357, 17.237], [-3.216, 2.831, 18.006], [-6.468, 4.126, 18.624], [-0.077, 4.15, 18.646], [-0.932, 1.486, 18.641], [-5.547, 1.464, 18.619], [-3.208, 0.123, 19.242]]}, "structure_relaxed_in_r2scan": {"lattice_angstrom": [[0.0, 5.329, 0.0], [-9.23, 0.0, 0.0], [-0.465, 1.232, 33.894]], "species": ["Ta", "Ta", "Ni", "Ta", "Ni", "Ta", "Ta", "Ta", "Ta", "Ni", "Ni", "Ta", "Si", "Si", "Si", "Si", "Si", "C", "C", "C", "C", "C", "C", "Si", "Si", "Si", "Si", "Si", "Si", "C", "C", "C", "C", "C", "C", "Si", "Si", "Si", "Si", "Si", "Si", "C", "C", "C", "C", "C", "C", "Si", "Si", "Si", "Si", "Si", "Si", "C", "C", "C", "C", "C", "C", "Si", "Si", "Si", "Si", "Si", "Si", "C", "C", "C", "C", "C", "C", "Si", "Si", "Si", "Si", "Si", "Si", "C", "C", "C", "C", "C", "C", "Si", "Si", "Si", "Si", "Si", "Si", "C", "C", "C", "C", "C", "C", "Si", "Si", "Si", "Si", "Si", "Si", "C", "C", "C", "C", "C", "C", "Si", "Si", "Si", "Si", "Si", "Si", "Ni", "Ta", "Ni", "Ta", "Ta", "Ta", "Ni", "Ta", "Ni", "Ni", "Ta", "Ta", "Ta", "Ta", "Ta", "Ta", "Ni", "Ni", "Ta", "Ta", "Ta", "Ta", "Ni", "Ni", "Ta"], "cartesian_positions_angstrom": [[-7.427, 0.376, -13.965], [-4.243, 1.698, -13.312], [-5.056, 4.227, -13.353], [-1.35, 1.73, -13.213], [-0.551, 4.294, -13.27], [-7.452, 2.984, -12.643], [-2.84, 4.418, -11.871], [-5.874, 0.272, -11.53], [-8.784, 0.381, -11.471], [-5.186, 3.026, -11.181], [-0.41, 3.188, -11.053], [-2.903, 1.739, -10.397], [-7.558, 4.113, -9.837], [-6.396, 1.867, -9.714], [-4.363, 4.548, -9.725], [-1.468, 4.7, -9.701], [-0.398, 1.647, -9.514], [-3.069, 1.786, -7.984], [-7.666, 4.403, -7.909], [-6.19, 1.778, -7.856], [-4.561, 4.454, -7.871], [-1.511, 4.458, -7.838], [-0.016, 1.777, -7.736], [-4.586, 2.653, -7.31], [-6.134, 5.316, -7.279], [-3.047, 0.055, -7.248], [-1.588, 2.67, -7.23], [-9.198, 5.309, -7.211], [-7.697, 2.666, -7.194], [-6.149, 5.325, -5.367], [-7.692, 2.667, -5.319], [-3.068, 5.342, -5.346], [-4.615, 2.664, -5.377], [0.015, -0.012, -5.326], [-1.555, 2.673, -5.331], [-7.68, 4.44, -4.711], [-0.007, 1.778, -4.719], [-4.608, 4.439, -4.738], [-6.146, 1.775, -4.73], [-1.54, 4.443, -4.717], [-3.085, 1.782, -4.72], [-7.692, 4.441, -2.831], [0.0, 1.776, -2.831], [-4.615, 4.441, -2.831], [-6.153, 1.776, -2.831], [-1.538, 4.441, -2.831], [-3.077, 1.776, -2.831], [0.0, 3.553, -2.204], [-1.538, 0.888, -2.204], [-6.153, 3.553, -2.204], [-7.692, 0.888, -2.204], [-3.077, 3.553, -2.204], [-4.615, 0.888, -2.204], [0.0, 3.553, -0.317], [-1.538, 0.888, -0.317], [-6.153, 3.553, -0.317], [-7.692, 0.888, -0.317], [-3.077, 3.553, -0.317], [-4.615, 0.888, -0.317], [-6.153, 5.329, 0.314], [-7.692, 2.664, 0.314], [-3.077, 5.329, 0.314], [-4.615, 2.664, 0.314], [0.0, 0.0, 0.314], [-1.538, 2.664, 0.314], [-6.153, 5.329, 2.206], [-7.692, 2.664, 2.206], [-3.077, 5.329, 2.206], [-4.615, 2.664, 2.206], [0.0, 0.0, 2.206], [-1.538, 2.664, 2.206], [0.0, 3.553, 2.831], [-1.538, 0.888, 2.831], [-6.153, 3.553, 2.831], [-7.692, 0.888, 2.831], [-3.077, 3.553, 2.831], [-4.615, 0.888, 2.831], [0.007, 3.55, 4.722], [-1.534, 0.888, 4.723], [-6.154, 3.547, 4.725], [-7.692, 0.883, 4.73], [-3.075, 3.557, 4.718], [-4.616, 0.89, 4.727], [-7.686, 4.435, 5.355], [0.002, 1.778, 5.352], [-4.619, 4.44, 5.341], [-6.158, 1.771, 5.354], [-1.53, 4.437, 5.338], [-3.071, 1.782, 5.336], [-1.523, 4.435, 7.223], [-3.067, 1.784, 7.223], [-4.619, 4.437, 7.233], [-9.228, 1.779, 7.252], [-7.682, 4.432, 7.258], [-6.163, 1.767, 7.262], [-3.062, 5.328, 7.815], [-4.613, 2.652, 7.836], [-9.22, 5.33, 7.867], [-1.531, 2.67, 7.879], [-6.154, 5.321, 7.897], [-7.701, 2.662, 7.907], [-3.049, 0.002, 9.649], [-4.623, 2.644, 9.729], [-9.208, 0.002, 9.744], [-1.531, 2.676, 9.805], [-6.162, 5.317, 9.826], [-7.722, 2.663, 9.827], [-4.571, 4.398, 10.283], [-3.082, 1.783, 10.358], [-1.508, 4.488, 10.398], [-6.163, 1.807, 10.424], [-0.031, 1.727, 10.494], [-7.751, 4.439, 10.511], [-3.189, 0.021, 11.742], [-5.914, 5.315, 12.282], [-0.852, 0.226, 12.483], [-4.537, 2.618, 12.514], [-1.652, 2.758, 12.528], [-7.722, 2.589, 12.6], [-7.989, 4.976, 13.449], [-3.238, 0.134, 14.069], [-5.631, 4.037, 14.428], [-0.874, 4.06, 14.474], [-0.14, 1.401, 14.723], [-6.267, 1.425, 14.71], [-3.265, 2.766, 15.152], [-7.854, 4.086, 15.875], [-1.809, 0.07, 16.609], [-4.734, 0.066, 16.614], [-5.517, 2.82, 16.61], [-0.987, 2.81, 16.583], [-7.881, 1.355, 17.185], [-3.242, 2.867, 18.009], [-6.478, 4.157, 18.57], [-0.135, 4.168, 18.6], [-0.952, 1.518, 18.607], [-5.59, 1.508, 18.597], [-3.238, 0.182, 19.189]]}}, {"contact_face": "(110)", "contact_strains_percent": [-3.0, -7.0], "area_angstrom2": 57.4, "formula": "C57Ni24Si63Ta36", "electron_barrier_eV": 1.13, "hole_barrier_eV": 1.78, "interface_energy_J_per_m2": 2.12, "rough_electron_barrier_at_the_opposite_face_eV": 0.84, "k_mesh": [4, 4, 1], "largest_force_eV_per_angstrom": 0.09, "relaxation_settled": true, "thickest_mixed_layer_angstrom": 0.5, "contact_atoms": 60, "contact_atoms_over_3.6_angstrom_from_the_semiconductors": 40, "structure_from_the_learned_potential": {"lattice_angstrom": [[-1.538, 7.993, 0.0], [-6.153, -5.329, 0.0], [-0.159, 2.832, 37.261]], "species": ["Ta", "Ta", "Ta", "Ta", "Ta", "Ta", "Ta", "Ta", "Ta", "Ni", "Ni", "Ni", "Ni", "Ni", "Ni", "Si", "Si", "Si", "Si", "Si", "Si", "Si", "C", "C", "C", "C", "C", "C", "C", "Si", "Si", "Si", "Si", "Si", "Si", "Si", "C", "C", "C", "C", "C", "C", "C", "Si", "Si", "Si", "Si", "Si", "Si", "Si", "C", "C", "C", "C", "C", "C", "C", "Si", "Si", "Si", "Si", "Si", "Si", "Si", "C", "C", "C", "C", "C", "C", "C", "Si", "Si", "Si", "Si", "Si", "Si", "Si", "C", "C", "C", "C", "C", "C", "C", "Si", "Si", "Si", "Si", "Si", "Si", "Si", "C", "C", "C", "C", "C", "C", "C", "Si", "Si", "Si", "Si", "Si", "Si", "Si", "C", "C", "C", "C", "C", "C", "C", "Si", "Si", "Si", "Si", "Si", "Si", "Si", "C", "C", "C", "C", "C", "C", "C", "Si", "Si", "Si", "Si", "Si", "Si", "Si", "Ni", "Ni", "Ni", "Ni", "Ni", "Ni", "C", "Ta", "Ta", "Ta", "Ta", "Ta", "Ta", "Ta", "Ta", "Ta", "Ta", "Ta", "Ta", "Ni", "Ni", "Ni", "Ni", "Ni", "Ni", "Ta", "Ta", "Ta", "Ta", "Ta", "Ta", "Ta", "Ta", "Ta", "Ta", "Ta", "Ta", "Ni", "Ni", "Ni", "Ni", "Ni", "Ni", "Ta", "Ta", "Ta"], "cartesian_positions_angstrom": [[-3.115, 3.68, -13.713], [-4.199, -3.368, -13.519], [-2.582, 1.069, -13.547], [-4.685, -0.716, -13.47], [-1.115, 5.509, -13.466], [-0.043, 0.108, -13.425], [-2.293, -1.687, -12.18], [-4.786, 2.153, -11.993], [-0.616, 2.963, -11.98], [-6.579, 3.546, -11.103], [-1.278, 0.708, -11.094], [-5.826, -0.114, -11.094], [-3.009, 4.111, -11.099], [-3.521, 0.154, -11.035], [-1.645, 6.473, -11.033], [-2.868, 2.044, -9.924], [-4.871, 4.484, -9.848], [-1.329, 4.495, -9.755], [-6.106, 1.757, -9.725], [-4.565, -1.332, -9.727], [-1.77, -0.911, -9.687], [-6.21, -3.396, -9.612], [-3.05, 1.824, -7.954], [-4.641, 4.424, -7.909], [-1.515, 4.457, -7.871], [-6.138, 1.771, -7.855], [-4.614, -0.924, -7.854], [-1.573, -0.897, -7.846], [-6.161, -3.554, -7.778], [-3.099, 0.03, -7.269], [-4.596, 2.67, -7.268], [-3.096, 5.308, -7.263], [-1.544, 7.974, -7.23], [-6.132, -0.009, -7.228], [-1.549, 2.684, -7.214], [-4.602, -2.679, -7.184], [-4.61, -2.671, -5.316], [-6.15, -0.002, -5.344], [-3.082, 0.016, -5.365], [-4.611, 2.663, -5.365], [-0.003, -0.009, -5.347], [-1.544, 2.67, -5.337], [-3.082, 5.322, -5.365], [-6.157, -3.556, -4.71], [-1.54, 4.446, -4.714], [-4.611, -0.885, -4.713], [-6.15, 1.775, -4.718], [-1.546, -0.89, -4.725], [-3.08, 1.78, -4.714], [-4.611, 4.433, -4.712], [-6.153, -3.553, -2.831], [-1.538, 4.441, -2.831], [-4.615, -0.888, -2.831], [-6.153, 1.776, -2.831], [-1.538, -0.888, -2.831], [-3.077, 1.776, -2.831], [-4.615, 4.441, -2.831], [-1.538, 0.888, -2.204], [-3.077, 3.553, -2.204], [-6.153, -1.776, -2.204], [-1.538, 6.217, -2.204], [-3.077, -1.776, -2.204], [-4.615, 0.888, -2.204], [-6.153, 3.553, -2.204], [-1.538, 0.888, -0.317], [-3.077, 3.553, -0.317], [-6.153, -1.776, -0.317], [-1.538, 6.217, -0.317], [-3.077, -1.776, -0.317], [-4.615, 0.888, -0.317], [-6.153, 3.553, -0.317], [-4.615, -2.664, 0.314], [-6.153, 0.0, 0.314], [-3.077, 0.0, 0.314], [-4.615, 2.664, 0.314], [0.0, 0.0, 0.314], [-1.538, 2.664, 0.314], [-3.077, 5.329, 0.314], [-4.615, -2.664, 2.206], [-6.153, 0.0, 2.206], [-3.077, 0.0, 2.206], [-4.615, 2.664, 2.206], [0.0, 0.0, 2.206], [-1.538, 2.664, 2.206], [-3.077, 5.329, 2.206], [-1.538, 0.888, 2.831], [-3.077, 3.553, 2.831], [-6.153, -1.776, 2.831], [-1.538, 6.217, 2.831], [-3.077, -1.776, 2.831], [-4.615, 0.888, 2.831], [-6.153, 3.553, 2.831], [-1.537, 0.89, 4.727], [-3.081, 3.552, 4.718], [-6.154, -1.781, 4.724], [-1.536, 6.215, 4.721], [-3.07, -1.774, 4.722], [-4.616, 0.889, 4.724], [-6.155, 3.558, 4.721], [-6.153, -3.556, 5.357], [-1.544, 4.434, 5.338], [-4.612, -0.893, 5.338], [-6.156, 1.785, 5.34], [-1.53, -0.886, 5.35], [-3.077, 1.779, 5.349], [-4.617, 4.444, 5.346], [-1.549, 4.43, 7.227], [-4.613, -0.894, 7.225], [-6.158, 1.794, 7.231], [-4.62, 4.446, 7.242], [-3.076, 1.781, 7.245], [-1.524, -0.885, 7.253], [-6.152, -3.56, 7.268], [-6.16, 0.011, 7.801], [-4.618, 2.67, 7.865], [-3.082, 5.326, 7.849], [-3.076, 0.001, 7.843], [-1.533, 2.658, 7.88], [-4.619, -2.664, 7.882], [-7.682, 2.665, 7.914], [-6.171, 0.014, 9.645], [-4.627, 2.664, 9.766], [-3.092, 5.322, 9.752], [-3.084, -0.003, 9.737], [-1.521, 2.644, 9.81], [-4.624, -2.663, 9.809], [-7.674, 2.67, 9.877], [-1.501, 4.475, 10.324], [-4.654, -0.827, 10.349], [-4.624, 4.431, 10.428], [-3.089, 1.76, 10.421], [-6.105, 1.701, 10.478], [-1.593, -0.902, 10.366], [-6.139, -3.53, 10.523], [-3.007, 5.327, 11.996], [-8.005, 2.384, 12.088], [-1.479, 3.332, 12.247], [-3.873, 2.977, 12.252], [-4.583, 0.725, 12.254], [-5.339, -1.526, 12.371], [-6.153, -3.548, 12.554], [-2.25, 1.108, 13.178], [-3.875, -3.294, 13.192], [-6.84, 0.376, 13.153], [-2.801, 3.911, 14.48], [-4.82, 2.079, 14.616], [-5.825, -4.966, 14.565], [-6.413, -2.36, 14.629], [-4.293, -0.569, 14.588], [-1.736, -1.46, 14.461], [-2.265, 1.217, 15.959], [-3.793, -3.217, 15.966], [-6.881, 0.329, 15.951], [-3.022, -1.008, 16.842], [-6.11, 2.548, 16.859], [-1.51, 3.452, 16.85], [-0.723, -0.566, 16.83], [-3.799, 3.006, 16.848], [-5.342, -1.442, 16.858], [-3.03, 5.221, 17.751], [-4.565, 0.777, 17.738], [-6.118, -3.667, 17.723], [-7.125, 1.627, 19.149], [-2.514, 2.515, 19.161], [-4.055, -1.927, 19.147], [-2.013, -0.074, 19.15], [-5.091, 3.476, 19.156], [-6.63, -0.965, 19.155], [-6.094, -3.659, 20.559], [-3.031, 5.206, 20.584], [-4.589, 0.779, 20.565], [-0.711, -0.551, 21.427], [-3.811, 2.996, 21.47], [-5.344, -1.449, 21.483], [-6.112, 2.554, 21.486], [-1.48, 3.438, 21.471], [-3.051, -1.0, 21.422], [-6.866, 0.329, 22.401], [-2.259, 1.228, 22.31], [-3.82, -3.23, 22.403]]}, "structure_relaxed_in_r2scan": {"lattice_angstrom": [[-1.538, 7.993, 0.0], [-6.153, -5.329, 0.0], [-0.196, 2.851, 37.295]], "species": ["Ta", "Ta", "Ta", "Ta", "Ta", "Ta", "Ta", "Ta", "Ta", "Ni", "Ni", "Ni", "Ni", "Ni", "Ni", "Si", "Si", "Si", "Si", "Si", "Si", "Si", "C", "C", "C", "C", "C", "C", "C", "Si", "Si", "Si", "Si", "Si", "Si", "Si", "C", "C", "C", "C", "C", "C", "C", "Si", "Si", "Si", "Si", "Si", "Si", "Si", "C", "C", "C", "C", "C", "C", "C", "Si", "Si", "Si", "Si", "Si", "Si", "Si", "C", "C", "C", "C", "C", "C", "C", "Si", "Si", "Si", "Si", "Si", "Si", "Si", "C", "C", "C", "C", "C", "C", "C", "Si", "Si", "Si", "Si", "Si", "Si", "Si", "C", "C", "C", "C", "C", "C", "C", "Si", "Si", "Si", "Si", "Si", "Si", "Si", "C", "C", "C", "C", "C", "C", "C", "Si", "Si", "Si", "Si", "Si", "Si", "Si", "C", "C", "C", "C", "C", "C", "C", "Si", "Si", "Si", "Si", "Si", "Si", "Si", "Ni", "Ni", "Ni", "Ni", "Ni", "Ni", "C", "Ta", "Ta", "Ta", "Ta", "Ta", "Ta", "Ta", "Ta", "Ta", "Ta", "Ta", "Ta", "Ni", "Ni", "Ni", "Ni", "Ni", "Ni", "Ta", "Ta", "Ta", "Ta", "Ta", "Ta", "Ta", "Ta", "Ta", "Ta", "Ta", "Ta", "Ni", "Ni", "Ni", "Ni", "Ni", "Ni", "Ta", "Ta", "Ta"], "cartesian_positions_angstrom": [[-3.066, 3.687, -13.744], [-4.153, -3.396, -13.417], [-2.552, 1.042, -13.545], [-4.681, -0.73, -13.388], [-1.085, 5.525, -13.527], [0.011, 0.109, -13.423], [-2.259, -1.617, -12.249], [-4.674, 2.169, -11.93], [-0.806, 2.983, -11.924], [-6.573, 3.46, -11.098], [-1.266, 0.727, -11.077], [-5.829, -0.13, -11.082], [-3.108, 4.235, -11.088], [-3.491, 0.147, -10.989], [-1.656, 6.416, -11.031], [-2.87, 2.061, -9.909], [-4.941, 4.511, -9.829], [-1.379, 4.51, -9.737], [-6.139, 1.704, -9.726], [-4.544, -1.296, -9.699], [-1.778, -0.93, -9.707], [-6.106, -3.367, -9.636], [-3.044, 1.828, -7.952], [-4.655, 4.428, -7.897], [-1.52, 4.452, -7.864], [-6.135, 1.764, -7.864], [-4.616, -0.917, -7.831], [-1.573, -0.904, -7.864], [-6.158, -3.54, -7.798], [-3.092, 0.031, -7.272], [-4.598, 2.673, -7.271], [-3.102, 5.305, -7.265], [-1.542, 7.98, -7.256], [-6.139, -0.007, -7.225], [-1.545, 2.681, -7.215], [-4.606, -2.673, -7.171], [-4.611, -2.669, -5.306], [-6.152, -0.002, -5.338], [-3.079, 0.017, -5.363], [-4.609, 2.662, -5.362], [-0.002, -0.007, -5.358], [-1.541, 2.67, -5.333], [-3.083, 5.323, -5.362], [-6.157, -3.557, -4.712], [-1.541, 4.445, -4.715], [-4.611, -0.883, -4.714], [-6.15, 1.776, -4.723], [-1.544, -0.889, -4.73], [-3.079, 1.781, -4.716], [-4.61, 4.433, -4.713], [-6.153, -3.553, -2.831], [-1.538, 4.441, -2.831], [-4.615, -0.888, -2.831], [-6.153, 1.776, -2.831], [-1.538, -0.888, -2.831], [-3.077, 1.776, -2.831], [-4.615, 4.441, -2.831], [-1.538, 0.888, -2.204], [-3.077, 3.553, -2.204], [-6.153, -1.776, -2.204], [-1.538, 6.217, -2.204], [-3.077, -1.776, -2.204], [-4.615, 0.888, -2.204], [-6.153, 3.553, -2.204], [-1.538, 0.888, -0.317], [-3.077, 3.553, -0.317], [-6.153, -1.776, -0.317], [-1.538, 6.217, -0.317], [-3.077, -1.776, -0.317], [-4.615, 0.888, -0.317], [-6.153, 3.553, -0.317], [-4.615, -2.664, 0.314], [-6.153, 0.0, 0.314], [-3.077, 0.0, 0.314], [-4.615, 2.664, 0.314], [0.0, 0.0, 0.314], [-1.538, 2.664, 0.314], [-3.077, 5.329, 0.314], [-4.615, -2.664, 2.206], [-6.153, 0.0, 2.206], [-3.077, 0.0, 2.206], [-4.615, 2.664, 2.206], [0.0, 0.0, 2.206], [-1.538, 2.664, 2.206], [-3.077, 5.329, 2.206], [-1.538, 0.888, 2.831], [-3.077, 3.553, 2.831], [-6.153, -1.776, 2.831], [-1.538, 6.217, 2.831], [-3.077, -1.776, 2.831], [-4.615, 0.888, 2.831], [-6.153, 3.553, 2.831], [-1.54, 0.883, 4.722], [-3.084, 3.544, 4.713], [-6.156, -1.785, 4.718], [-1.541, 6.211, 4.717], [-3.073, -1.781, 4.719], [-4.619, 0.883, 4.72], [-6.156, 3.552, 4.714], [-6.155, -3.562, 5.351], [-1.548, 4.428, 5.335], [-4.614, -0.898, 5.34], [-6.16, 1.779, 5.341], [-1.534, -0.892, 5.353], [-3.08, 1.77, 5.347], [-4.618, 4.436, 5.345], [-1.554, 4.42, 7.215], [-4.617, -0.904, 7.22], [-6.166, 1.781, 7.224], [-4.622, 4.432, 7.233], [-3.082, 1.766, 7.238], [-1.533, -0.896, 7.255], [-6.155, -3.569, 7.247], [-6.166, -0.004, 7.801], [-4.623, 2.653, 7.866], [-3.086, 5.311, 7.857], [-3.086, -0.012, 7.862], [-1.537, 2.646, 7.869], [-4.62, -2.678, 7.877], [-7.688, 2.659, 7.908], [-6.174, -0.007, 9.639], [-4.632, 2.64, 9.75], [-3.091, 5.3, 9.759], [-3.092, -0.017, 9.761], [-1.524, 2.634, 9.772], [-4.615, -2.678, 9.782], [-7.679, 2.666, 9.857], [-1.502, 4.45, 10.324], [-4.67, -0.859, 10.385], [-4.638, 4.398, 10.458], [-3.082, 1.766, 10.438], [-6.111, 1.68, 10.469], [-1.588, -0.918, 10.373], [-6.136, -3.515, 10.503], [-3.008, 5.366, 12.066], [-7.946, 2.498, 12.039], [-1.485, 3.462, 12.344], [-3.81, 2.998, 12.357], [-4.526, 0.736, 12.266], [-5.335, -1.504, 12.446], [-6.138, -3.484, 12.553], [-2.185, 1.187, 13.197], [-3.882, -3.339, 13.201], [-6.788, 0.488, 13.079], [-2.788, 3.978, 14.562], [-4.8, 2.096, 14.667], [-5.818, -4.954, 14.578], [-6.41, -2.366, 14.665], [-4.278, -0.544, 14.582], [-1.728, -1.41, 14.356], [-2.25, 1.24, 15.993], [-3.8, -3.191, 16.017], [-6.876, 0.359, 15.959], [-3.009, -0.994, 16.841], [-6.106, 2.571, 16.884], [-1.5, 3.484, 16.888], [-0.717, -0.551, 16.844], [-3.791, 3.034, 16.889], [-5.34, -1.421, 16.879], [-3.013, 5.249, 17.781], [-4.55, 0.788, 17.733], [-6.126, -3.658, 17.757], [-7.133, 1.65, 19.172], [-2.522, 2.536, 19.187], [-4.054, -1.911, 19.161], [-2.005, -0.049, 19.166], [-5.081, 3.498, 19.182], [-6.608, -0.944, 19.186], [-6.067, -3.622, 20.63], [-3.012, 5.216, 20.667], [-4.609, 0.79, 20.611], [-0.696, -0.538, 21.423], [-3.818, 3.006, 21.5], [-5.322, -1.424, 21.528], [-6.106, 2.566, 21.526], [-1.469, 3.459, 21.509], [-3.048, -0.985, 21.45], [-6.849, 0.341, 22.46], [-2.264, 1.24, 22.289], [-3.774, -3.214, 22.458]]}}], "notes_on_the_results": {"notes": ["the search could add or remove atoms at the chemical potentials given, as if from a reservoir, and the interface energy includes what that gained; had the two crystals been their only source, with pure elements left over, the same cells would give 2.19 J/m², or less if those elements reacted in turn"]}, "run_times": ["structure search with the learned potential PET-MAD, 2 runs (138 to 180 atoms): 709 to 767 s each on 16 vCPUs (AMD EPYC).", "r²SCAN relaxation in our DFT code, 2 runs (138 to 180 atoms): 240 to 358 s each on 16 vCPUs (Intel Xeon).", "r²SCAN single point in our DFT code (138 atoms): 1,514 s on 16 vCPUs (Intel Xeon).", "r²SCAN single point in our DFT code (180 atoms): 204 s on 16 vCPUs (AMD EPYC)."]}